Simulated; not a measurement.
{"molecule": "ZrCl3(OiPr)", "what": "The cross section and rate for the ionisation of trichloro(isopropoxo)zirconium by electrons, with its polarisability, in the gas", "formula": "C3H7Cl3OZr", "ligands": {"OiPr": "isopropoxo"}, "about": "Each species is calculated as one molecule in vacuum, in its lowest form found. Molecules are chosen to fill series, and some have never been made.", "series": ["The ions of MCl3(OiPr), in the gas", "The ions of ZrCl3X, in the gas", "The ions of ZrClₙ(OiPr), in the gas", "The ions of ZrCl₄₋ₙ(OiPr)ₙ, in the gas"], "method": {"structure": "The lowest form found of the neutral, a singlet, from starts that the learned potential OrbMol-v2 proposed. It was relaxed in ωB97X-D3(BJ), in PySCF.", "cross_section": "The binary-encounter-Bethe (BEB) model of Kim and Rudd (Phys. Rev. A 50, 3954), a formula with no fitted constant, on the binding and kinetic energies of Hartree–Fock orbitals from PySCF 2.15.1. Those are in def2-TZVP. The level with the largest share (74%) of the orbital that ωB97X-D3(BJ)'s ion lacks is moved to ωB97M-V's vertical ionisation energy, as is any that lies above that, and the others keep Hartree–Fock's energies, which are often too deep. The rates depend strongly on those levels, so they're rougher than the peak. It's the total over all the ions that a collision gives, but leaves out excitation followed by autoionisation. Orbitals of like energies are listed together. Atoms beyond Ne have that basis uncontracted, and SBKJC core potentials, after Huo and Kim (Chem. Phys. Lett. 319, 576). Ionisation from those cores is left out.", "on_G₀W₀'s_levels": "The same sum, on ωB97X-D3(BJ)'s orbitals in that basis, with their binding energies from PySCF's G₀W₀ (density-fitted, by analytic continuation), and with no level moved. Each estimates a band of the photoelectron spectrum, without spin–orbit coupling, though beyond about 20 eV a real band often breaks up into satellites. Levels that DFT puts deeper than 40 eV only keep DFT's energies, and are marked so. A level's make-up is Löwdin's, in the free atoms' orbitals.", "dipole_and_polarisability": "ωB97M-V without its VV10 term, in PySCF, with all electrons in x2c-TZVPPall and diffuse functions. The polarisability is the electronic part alone, from the dipole in small static fields."}, "checks_against_measurements": ["On 1 measured peak cross section of a transition metal's compound, BEB on Hartree–Fock's levels is off by 0.30 Å² (2.0%), but that is too few to judge. BEB on G₀W₀'s levels is off by 9.7%.", "The rates, and the cross sections away from the peak, aren't checked.", "On 23 measured first photoelectron bands of transition metals' compounds (mostly closed shells), G₀W₀ is off by a mean of 0.25 eV (2.6%) and at most 0.7 eV, which passes the limit of 5% that was set beforehand. Their deeper levels aren't checked.", "On 16 measured polarisabilities (of hydrides, halides, three metallocenes and OsO4), ωB97M-V is off by a mean of 0.31 Å³ (3.6%), which passes the limit of 6% that was set beforehand, as do its trends. It had no case like this one, so this counts as unchecked."], "vertical_ionisation_energy_eV": {"ωB97M-V": 11.0, "PBE0-D3(BJ)": 10.55, "r²SCAN-D4": 10.19, "B2GP-PLYP-D3(BJ)": 11.13}, "Hartree–Fock_orbitals_[binding_eV,kinetic_eV,electrons]": [[12.4, 23.5, 2], [12.5, 34.2, 4, "moved to the ionisation energy"], [13.0, 29.7, 4], [13.1, 22.3, 2], [13.5, 24.6, 2], [13.5, 27.1, 2], [14.1, 25.7, 6], [14.5, 33.6, 2], [14.9, 35.9, 2], [15.2, 27.6, 2], [15.5, 38.3, 2], [17.1, 38.7, 2], [17.5, 36.9, 2], [18.7, 37.0, 2], [22.3, 41.9, 2], [26.0, 35.2, 2], [28.7, 41.7, 2], [29.1, 16.1, 6], [36.3, 69.0, 2], [43.8, 41.0, 6], [71.0, 27.8, 2], [306.5, 435.9, 6], [560.1, 794.4, 2]], "BEB_cross_section_Å²": {"12 eV": 0.201, "15 eV": 1.92, "20 eV": 6.93, "30 eV": 14.0, "50 eV": 20.0, "70 eV": 21.4, "100 eV": 21.0, "200 eV": 16.8, "500 eV": 9.86, "1000 eV": 5.98}, "its_peak": {"eV": 76, "Å²": 21.5}, "BEB_rate_coefficient_for_Maxwellian_electrons_m³_per_s": {"kT = 2 eV": {"value": 2.7e-16, "with_the_methods'_highest_and_lowest_ionisation_energies": [2.6e-16, 3.5e-16]}, "kT = 3 eV": {"value": 2.9e-15, "with_the_methods'_highest_and_lowest_ionisation_energies": [2.9e-15, 3.4e-15]}, "kT = 5 eV": {"value": 2.3e-14, "with_the_methods'_highest_and_lowest_ionisation_energies": [2.3e-14, 2.5e-14]}, "kT = 10 eV": {"value": 1.4e-13, "with_the_methods'_highest_and_lowest_ionisation_energies": [1.4e-13, 1.4e-13]}}, "on_G₀W₀'s_levels": {"G₀W₀_levels_[binding_eV,kinetic_eV,electrons,make-up]": [[11.4, 39.9, 4, "49% Cl 3p, 30% O 2p"], [11.6, 23.8, 2, "100% Cl 3p"], [12.0, 28.5, 4, "75% Cl 3p"], [12.2, 22.6, 2, "93% Cl 3p"], [12.5, 25.8, 4, "62% Cl 3p"], [13.0, 26.0, 6, "77% Cl 3p"], [13.6, 33.9, 2, "42% C 2p, 29% H 1s"], [13.8, 36.9, 2, "36% C 2p, 28% H 1s"], [14.3, 38.2, 2, "42% C 2p, 25% O 2p"], [14.5, 28.1, 2, "59% C 2p, 36% H 1s"], [15.6, 37.0, 2, "51% C 2p, 27% O 2p"], [16.2, 35.9, 2, "56% C 2p"], [17.1, 37.5, 2, "46% C 2p, 28% O 2p"], [20.0, 43.4, 2, "26% C 2s, 25% H 1s"], [23.1, 36.1, 2, "48% C 2s, 32% H 1s"], [24.3, 16.2, 6, "90% Cl 3s"], [25.0, 43.7, 2, "50% C 2s, 21% H 1s"], [30.8, 69.5, 2, "58% O 2s"], [38.5, 40.6, 6, "95% Zr 4p"], [62.4, 27.8, 2, "97% Zr 4s", "DFT's"], [280.5, 435.5, 6, "99% C 1s", "DFT's"], [523.9, 793.8, 2, "100% O 1s", "DFT's"]], "BEB_cross_section_Å²": {"12 eV": 0.153, "15 eV": 2.95, "20 eV": 8.69, "30 eV": 16.6, "50 eV": 23.0, "70 eV": 24.3, "100 eV": 23.6, "200 eV": 18.6, "500 eV": 10.9, "1000 eV": 6.56}, "its_peak": {"eV": 74, "Å²": 24.3}, "BEB_rate_coefficient_for_Maxwellian_electrons_m³_per_s": {"kT = 2 eV": 3.8e-16, "kT = 3 eV": 3.9e-15, "kT = 5 eV": 2.9e-14, "kT = 10 eV": 1.6e-13}, "agreement": "Its first level, at 11.36 eV, is 3% above ωB97M-V's vertical ionisation energy without its spin–orbit shift. Its peak is 13% above that on Hartree–Fock's levels, and its rate at kT = 3 eV is 33% above theirs."}, "in_ωB97M-V": {"dipole_moment_D": 3.88, "mean_polarisability_Å³": 18.6}, "atoms_in_ωB97X-D3(BJ)_Å": "Zr 0.000 0.000 0.000; Cl 2.103 0.763 0.695; Cl -0.001 -0.460 -2.296; Cl -1.667 1.560 0.521; C -0.418 -3.950 0.517; C -0.770 -2.827 1.482; C -2.250 -2.768 1.828; O -0.382 -1.584 0.901; H 0.658 -3.940 0.284; H -0.668 -4.927 0.960; H -0.981 -3.837 -0.422; H -0.178 -2.934 2.407; H -2.563 -3.696 2.331; H -2.852 -2.649 0.913; H -2.460 -1.921 2.498", "run_times": ["ωB97X-D3(BJ) relaxations of a neutral species, with its vibrations, and its single points in four functionals and with spin–orbit coupling, and its ions at that structure, its Hartree–Fock orbitals and its dipole in small fields, in PySCF (15 atoms): 1,598 s on 8 vCPUs (Intel Xeon).", "ωB97X-D3(BJ) single points of a neutral and its cation, with the neutral's Hartree–Fock orbitals and G0W0 levels, in PySCF (15 atoms): 201 s on 8 vCPUs (Intel Xeon)."]}